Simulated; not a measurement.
{"formula": "Na3LiTh2S6", "space_group": "C2/m", "property": "refractive index and optical absorption", "method": {"name": "r²SCAN by independent particles, moved to HSE06's gap, without excitons, local fields, phonons or spin–orbit coupling", "program": "dft", "known_error": "In our tests on 54 crystals with direct gaps over 1.2 eV, it missed the refractive index measured below the gap by 3% on average, while Abbe numbers were about a quarter too high, and absorption near the edge was often only half the measured."}, "notes": ["The onsets share the error of HSE06's gap. In our tests on 150 semiconductors to which it gave 1 to 4 eV, HSE06 missed the measured gap by 0.3 eV on average, and was up to about 1 eV too narrow in ionic ones.", "Coordinates of k are in the reciprocal axes of the conventional cell.", "The remaining notes are on the crystal's structure and ground state.", "The gap in r²SCAN is typically 20 to 30% too narrow, by our tests."], "values": {"refractive_index_at_long_wavelengths": 2.2, "electronic_permittivity": 4.84, "refractive_index_at_589_nm": 2.3, "refractive_index_at_589_nm_by_polarisation": {"perpendicular to the ab plane": 2.22, "along b": 2.34, "along a": 2.35}, "birefringence_at_long_wavelengths": 0.103, "birefringence_at_589_nm": 0.124, "abbe_number": 16, "onset_of_direct_absorption_at_1_per_μm_eV": 3.96, "onset_above_band_gap_eV": 0.22, "onset_of_direct_absorption_at_10_per_μm_eV": 4.19, "direct_absorption_at_589_nm_per_μm": 0, "efficiency_of_an_ideal_solar_cell_0.5_μm_thick_by_direct_absorption_percent": 0.1}, "structure": {"cell": {"a": 7.071, "b": 12.23, "c": 7.009, "beta": 109.6}, "sites": [["Na", "2a", 0, 0, 0], ["Na", "4g", 0, 0.3389, 0], ["Li", "2d", 0, 0.5, 0.5], ["Th", "4h", 0, 0.1672, 0.5], ["S", "4i", 0.2355, 0, 0.7327], ["S", "8j", 0.2485, 0.3292, 0.7322]], "relaxed_in": "r²SCAN", "starting_structure": "a calculated one, made by putting other elements into a structure from the Materials Project or the Crystallography Open Database and relaxing it with the learned potential PET-OMat"}, "ground_state": {"method": "r²SCAN", "program": "dft", "energy_above_hull_meV_per_atom": 14, "magnetic_order": "none"}, "notes_on_the_results": {"notes": ["Every transition is moved up by 0.47 eV, which makes the least direct gap 3.74 eV, as in HSE06. That is also its band gap.", "The transition across r²SCAN's least direct gap, at the zone-boundary point k = (0, 1, 0), is forbidden or nearly so: its Kane energy 2|p|²/m is under 0.01 eV. The first transition at that point whose mean Kane energy is 1 eV or more lies 0.47 eV higher.", "Some polarisation reaches 1 per μm at 3.89 eV, and at 4.02 eV all of them do, a spread of 0.13 eV. The first polarisation lies at 33° from c and the last along b, 90° apart.", "Up to 11 eV, the mean ε₂, smoothed by 0.1 eV, has peaks of 7.4 at 5.7 eV, 5.9 at 7.0 eV and 6.6 at 8.3 eV."]}, "run_times": {"this_property": ["HSE06 single point with band energies (12 atoms, 3×3×3 k-mesh, bands at 6 k-points): 17 s on 16 vCPUs (Intel Xeon).", "r²SCAN single point with independent-particle optics (12 atoms, 4×4×4 k-mesh, 122 bands, k·p interpolation between the k-points): 39 s on 4 vCPUs (AMD EPYC).", "r²SCAN single point with independent-particle optics (12 atoms, 4×4×4 k-mesh, 1 k-point for the optics, 48 empty bands): 12 s on 4 vCPUs (AMD EPYC).", "Together these used 7.9 vCPU-minutes."]}}